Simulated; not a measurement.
{"formula": "CdAm6Si2S14", "space_group": "P3", "property": "Bader charges", "method": {"name": "r²SCAN, with Bader's analysis of the density", "program": "our DFT code", "known_error": "In our tests on over 100 crystals, our DFT code's and VASP's mean charges of an element differed by 0.01 e in the median, and by about 0.3 e at most, in perchlorates, where our DFT code's match a calculation with all the electrons."}, "notes": ["Sites are numbered by element in the order of the structure's list, and are given only where an element's atoms differ by 0.05 e or more.", "A Bader charge is not an oxidation state: in a salt it's usually smaller, and in an alloy it also counts how the atoms share the space.", "Our own script averages the atoms' charges, and gives any maximum of the density on a bond between two like atoms of a non-metal or metalloid to those atoms.", "Electrons between the atoms, as in an electride, count as an atom's unless the density has a maximum there.", "The values leave out spin–orbit coupling.", "The remaining notes are on the crystal's structure and ground state.", "Nearly all the compounds of Am from which the hull is built are copies of like elements' compounds, so a missing competing phase is likelier than usual.", "A partly filled 5f shell has several states in r²SCAN, and a calculation can end in one that is up to 0.1 eV per atom above the lowest, with another gap and another ranking of the magnetic orders. In our tests against measurement, r²SCAN bound trivalent americium too weakly, by about 0.8 eV for each Am atom, and tetravalent by 0.4. So it can make americium divalent where it really isn't.", "The ground state's moments on americium are the spins alone, without the orbital moments that spin–orbit coupling brings. In trivalent americium, the usual kind, the orbital moment cancels the spin, so americium may really have no moment.", "r²SCAN puts the filled 5f levels of americium too high and the empty ones too low, which can close a gap, and then makes its magnetic order unreliable.", "r²SCAN can give a metal moments that are too large, or that the real one lacks, and can choose the wrong order."], "caution": "The crystal's structure or ground state is in some doubt; see the notes after the results.", "values": {"mean_charges_e": {"Cd": 0.91, "Am": 1.79, "Si": 2.72, "S": -1.22}, "charges_of_unlike_sites_e": {"S1": -1.35, "S2": -1.36, "S3": -1.12, "S4": -1.28, "S5": -1.12, "S6": -1.28}, "mean_basin_volumes_Å3": {"Cd": 15.5, "Am": 19.9, "Si": 5.3, "S": 25.8}}, "structure": {"cell": {"a": 10.139, "c": 5.697}, "sites": [["Cd", "1a", 0, 0, -0.0053], ["Am", "3d", 0.1219, 0.3559, 0.2453], ["Am", "3d", 0.357, 0.2348, 0.7361], ["Si", "1b", "1/3", "2/3", 0.6603], ["Si", "1c", "2/3", "1/3", 0.1517], ["S", "1b", "1/3", "2/3", 0.0261], ["S", "1c", "2/3", "1/3", 0.5187], ["S", "3d", 0.0876, 0.2562, 0.7576], ["S", "3d", 0.113, 0.5891, 0.5121], ["S", "3d", 0.2551, 0.1688, 0.2497], ["S", "3d", 0.5238, 0.1124, 0.0071]], "relaxed_in": "r²SCAN", "starting_structure": "a guess, made by putting other elements into another crystal's structure, with its cell estimated from like compounds, by learned potentials and a fit to DFT's volumes"}, "ground_state": {"method": "r²SCAN", "program": "our DFT code", "energy_above_hull_meV_per_atom": 10, "magnetic_order": "ferromagnetic"}, "notes_on_the_results": {"notes": ["The remaining notes are on the crystal's structure and ground state.", "Spin–orbit coupling takes the ground state's density of states at the Fermi level from 0.46 to 0.75 per eV per atom. So large a change may come from a sharp peak, and is then unreliable."]}, "run_times": {"this_property": ["Our DFT code, r²SCAN single point with Bader charges (23 atoms, 252 k-points, spin-polarised): 12 min on 16 vCPUs (Intel Xeon)."]}}